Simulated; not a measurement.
{"formula": "Mg3In8", "space_group": "C2/m", "property": "plasma frequency and Fermi velocity", "method": {"name": "r²SCAN", "program": "The DFT code and BoltzTraP2 26.3.1", "known_error": "In our tests on 28 metals, its plasma frequencies missed the measured ones by 13% in the median and were mostly too high, most of all in the magnets Fe and FeSn, at 1.7 and 2.6 times the measured."}, "notes": ["BoltzTraP2 interpolated the bands from 14183 irreducible k-points. The sums over the Fermi surface are at 300 K, without spin–orbit coupling. The plasma frequency is Drude's, unscreened. All electrons are taken to have one mean free path λ, which isn't calculated. Correlations that make electrons heavier are left out."], "structure": {"cell": {"a": 10.419, "b": 4.515, "c": 11.73, "beta": 104.87}, "sites": [["Mg", "2a", 0, 0, 0], ["Mg", "4i", 0.0936, 0, 0.6376], ["In", "4i", 0.1797, 0, 0.2745], ["In", "4i", 0.2739, 0, 0.9097], ["In", "4i", 0.3679, 0, 0.5449], ["In", "4i", 0.4529, 0, 0.1815]], "relaxed_in": "r²SCAN", "starting_structure": "a calculated one from the Alexandria database"}, "values": {"plasma_frequency_eV": 7.52, "rms_fermi_velocity_1e5_m_per_s": 11.8, "resistivity_times_mean_free_path_1e-16_ohm_m2": 10.8, "lowest_plasma_frequency_eV": 7.29, "highest_plasma_frequency_eV": 7.65, "resistivity_times_mean_free_path_along_best_axis_1e-16_ohm_m2": 10.1, "resistivity_times_mean_free_path_along_worst_axis_1e-16_ohm_m2": 11.6}, "ground_state": {"method": "r²SCAN", "program": "dft", "energy_above_hull_meV_per_atom": 25, "magnetic_order": "none"}, "notes_on_the_results": {"notes": ["The plasma frequency is 7.65 eV along b, 7.61 at 6° from the normal to the bc plane and 7.29 at 6° from c, with a root mean square of 7.52. On their own k-mesh, these sums have 0.38 states per eV and atom at the Fermi level.", "The resistivity times λ is 10.1 × 10⁻¹⁶ Ω m² along b, 10.6 normal to the bc plane and 11.6 along c, with a harmonic mean of 10.8."]}, "run_times": {"this_property": ["r²SCAN single point with band energies, 19 runs (11 atoms, 180 k-points): from 8 s (bands at 86 k-points) to 66 s (bands at 2,027 k-points) on 16 vCPUs (AMD EPYC), summing to 12 min.", "BoltzTraP2, band interpolation and Boltzmann transport, 4 runs (11 atoms, 8 bands): from 15 s (86 irreducible k-points) to 26 s (1,803 irreducible k-points) on 4 vCPUs (AMD EPYC), summing to 75 s.", "BoltzTraP2, band interpolation and Boltzmann transport, 2 runs (11 atoms, 8 bands): 78 s (4,888 irreducible k-points) and 16 min (14,183 irreducible k-points) on 32 vCPUs (AMD EPYC).", "Together these used 12 vCPU-hours."]}}